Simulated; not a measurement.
{"formula": "Li3TiF6", "space_group": "C2/c", "property": "surface energy and band edges", "of": {"face": "(0 1 0)", "termination": "3 Li, with Li6F12 at 0.31 Å beneath it as cut"}, "method": {"name": "r²SCAN+U (U = 1.4 eV on Ti) on a slab, with HSE06 for the band edges that are marked so", "program": "dft", "known_error": "Magnets with a gap are untested, and on ten faces of other crystals ionisation energies were on average 0.8 eV too low in r²SCAN and 0.4 eV off in HSE06, and up to 1.7 and 1.1 too low. No slab in those tests had a U."}, "notes": ["The slab was started in the crystal's magnetic order, and no other was tried at the face.", "The band edges are the crystal's own, and leave out the face's states in the gap.", "The moments are sizes, for each element's outermost atoms, however deep those lie. Each is within a sphere whose radius is about 0.4 of its atom's shortest bond, so a change in that bond at the face changes the value by that alone.", "The cut breaks 22.5 Li–F (1.89 to 2.17 Å) bonds per nm², for the two new faces together.", "The slab is bare and stoichiometric. A learned potential (PET-OMat) chose its cut and starting positions, from which r²SCAN+U relaxed it, with its middle held. A reconstruction may have been missed.", "The remaining notes are on the crystal's structure and ground state.", "In our tests on five chlorides and bromides, the gap in r²SCAN with a U was up to 1.5 eV too narrow. We have tested no fluoride, whose gap may be several eV too narrow.", "r²SCAN+U can choose the wrong magnetic order, or give one to a crystal that really has none.", "A U can give moments to a compound with one d electron that really has none, as it does the metal SrVO₃, and VO₂, whose ions really pair."], "caution": "Some of these results are doubtful; see the notes after them.", "values": {"surface_energy_J_per_m2": 0.5, "ionisation_energy_eV": 4.49, "electron_affinity_eV": 2.35, "ionisation_energy_hse06_eV": 5.19, "electron_affinity_hse06_eV": 1.74, "gap_at_face_eV": 1.79, "filled_surface_states_above_valence_top_eV": 0.11, "empty_surface_states_below_conduction_bottom_eV": 0.23, "tensile_surface_stress_averaged_over_directions_N_per_m": -0.2, "outer_atoms_move_out_from_slab_middle_A": {"Li": -0.46}, "moment_within_spheres_of_topmost_atoms_μB": {"Ti": 0.69}, "their_moment_within_spheres_in_the_crystal_μB": {"Ti": 0.71}}, "structure": {"cell": {"a": 14.284, "b": 8.779, "c": 10.047, "beta": 97.86}, "sites": [["Li", "4e", 0, 0.1929, 0.25], ["Li", "8f", 0.0154, 0.3477, 0.5159], ["Li", "8f", 0.1414, 0.1555, 0.7815], ["Li", "8f", 0.1701, 0.3031, 0.0454], ["Li", "8f", 0.203, 0.1432, 0.428], ["Ti", "4a", 0, 0, 0], ["Ti", "8f", 0.1596, 0.4978, 0.2882], ["F", "8f", 0.0748, 0.1694, 0.4289], ["F", "8f", 0.075, 0.0005, 0.1729], ["F", "8f", 0.0772, 0.1713, 0.9385], ["F", "8f", 0.0801, 0.4897, 0.9366], ["F", "8f", 0.0857, 0.3346, 0.181], ["F", "8f", 0.0959, 0.3403, 0.6846], ["F", "8f", 0.2316, 0.3299, 0.8839], ["F", "8f", 0.2393, 0.3446, 0.3901], ["F", "8f", 0.2497, 0.0249, 0.8501]], "relaxed_in": "r²SCAN+U (U = 1.4 eV on Ti)", "starting_structure": "a calculated one from the Materials Project", "slab": {"atoms": 300, "thickness_A": 21.9, "surface_cell": {"a": 10.05, "b": 14.28, "gamma": 82.1}}}, "ground_state": {"method": "r²SCAN+U", "program": "dft", "energy_above_hull_meV_per_atom": 2, "magnetic_order": "ferromagnetic", "kind_of_order_is_decided_in_this_method": false}, "notes_on_the_results": {"notes": ["In HSE06 the crystal and the slab may have their open shells in different states, so its band edges are less sure.", "In the slab's middle, the orbitals that have a U started from the crystal's own filling. Near its faces they went on from a thinner slab's, which had started from that too. The free atoms were slightly shaken. Some or all of the outer Ti ions ended in another filling than the crystal's. The outer ions' other fillings weren't searched, and one may lie lower.", "The remaining notes are on the crystal's structure and ground state.", "The magnetic order is undecided, since the lowest states are too close to rank with confidence."]}, "run_times": {"this_property": ["The learned potential PET-OMat, first guess at the structure, which DFT may not use (60 atoms): 10 s on 4 vCPUs (AMD EPYC).", "The learned potential PET-OMat, screening and relaxations of candidate slabs, 8 runs: from 6 s (at most 96 atoms) to 12 min (at most 200 atoms, 13 faces) on 16 vCPUs, summing to 23 min.", "r²SCAN+U relaxation in a fixed cell, 8 runs (spin-polarised): from 97 s (60 atoms, 24 k-points, 6 steps) to 14 min (180 atoms, 4 k-points, cell with vacuum, 8 steps) on 16 vCPUs (Intel Xeon), summing to 62 min.", "r²SCAN+U relaxation in a fixed cell, 2 runs (300 atoms, 4 k-points, spin-polarised, cell with vacuum): 14 min (6 steps) and 15 min (7 steps) on 32 vCPUs (Intel Xeon).", "r²SCAN+U single point, 19 runs (spin-polarised): from 19 s (60 atoms, 3×3×3 k-mesh) to 26 min (180 atoms, 6 k-points, cell with vacuum) on 16 vCPUs, summing to 1.7 h.", "r²SCAN+U single point, 2 runs (180 atoms, spin-polarised, cell with vacuum): 44 min (49 k-points) and 49 min (42 k-points) on 32 vCPUs (Intel Xeon).", "r²SCAN+U single point with band energies, 4 runs (spin-polarised): from 16 s (60 atoms, 16 k-points, bands at 1 k-point) to 38 min (300 atoms, 4 k-points, bands at 14 k-points, cell with vacuum) on 16 vCPUs, summing to 63 min.", "HSE06 single point (60 atoms, 16 k-points, spin-polarised): 74 s on 32 vCPUs (Intel Xeon).", "HSE06 single point, with its SCF unconverged, 3 runs (spin-polarised, cell with vacuum): from 28 min (120 atoms, 4 k-points) to 67 min (180 atoms, 2 k-points) on 32 vCPUs (Intel Xeon), summing to 2.6 h.", "HSE06 single point, 2 runs (180 atoms, 2 k-points, spin-polarised, cell with vacuum): 6.4 to 7.4 h each on 32 vCPUs (Intel Xeon).", "HSE06 single point, unfinished (120 atoms, 4 k-points, spin-polarised, cell with vacuum): 20 h on 32 vCPUs (Intel Xeon).", "Together these used 1299 vCPU-hours.", "These runs were for 5 cuts of its faces together."]}}